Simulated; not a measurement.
{"formula": "Cs2LiMoCl6", "space_group": "R-3m", "property": "effective masses", "method": {"name": "r²SCAN+U+rVV10 without spin–orbit coupling or phonons, as the bare bands' conductivity masses, averaged over each edge's carriers at 300 K", "program": "The DFT code and BoltzTraP2 26.3.1"}, "notes": ["A carrier's mass is the harmonic mean over directions.", "The distance to the next band is the least at one k-point, among the states within 0.1 eV of the edge.", "The masses are averaged over magnetic domains.", "The moments are held in their order, which a real crystal may have lost at 300 K. Another order, even of nearly the same energy, can halve or double a heavy mass.", "Values are capped at 50 mₑ. A heavier mass is only rough, and the interpolation's noise can make it far too light.", "These masses can depend strongly on the U, and with the same U two codes differed by a quarter in one of our tests. Real carriers in such a crystal may hop as small polarons, which are left out.", "The remaining notes are on the crystal's structure and ground state.", "r²SCAN+U+rVV10 can choose the wrong magnetic order, or give one to a crystal that really has none."], "caution": "Some of these results are doubtful; see the notes after them.", "structure": {"cell": {"a": 7.203, "c": 35.602}, "sites": [["Cs", "6c", 0, 0, 0.1258], ["Cs", "6c", 0, 0, 0.2902], ["Li", "6c", 0, 0, 0.4121], ["Mo", "3a", 0, 0, 0], ["Mo", "3b", 0, 0, 0.5], ["Cl", "18h", 0.1586, 0.8414, 0.4585], ["Cl", "18h", 0.1621, 0.8379, 0.04]], "relaxed_in": "r²SCAN+U+rVV10 (U = 2.7 eV on Mo)", "starting_structure": "a calculated one from the Alexandria database"}, "values": {"electron_mass_mₑ": 3.4, "electron_masses_by_direction_mₑ": {"in the ab plane": 2.3, "along c": "over 50"}, "electron_density_of_states_mass_mₑ": 4.1, "effective_density_of_conduction_states_at_300_K_per_cm3": 2.1e+20, "distance_to_the_next_conduction_band_of_its_spin_eV": 0.06, "hole_mass_mₑ": 7.2, "hole_masses_by_direction_mₑ": {"in the ab plane": 7.8, "along c": 6.2}, "hole_density_of_states_mass_mₑ": 6.1, "effective_density_of_valence_states_at_300_K_per_cm3": 3.8e+20, "distance_to_the_next_valence_band_of_its_spin_eV": 0.0}, "ground_state": {"method": "r²SCAN+U+rVV10", "program": "dft", "energy_above_hull_meV_per_atom": 0, "magnetic_order": "antiferromagnetic"}, "notes_on_the_results": {"notes": ["Electrons: 2.31 mₑ in the ab plane and over 94 along c, with a harmonic mean of 3.43. Their density-of-states mass, with all bands and valleys, is 4.09 mₑ. At the edge's own wavevector, the next band of its spin lies 0.15 eV higher. Among the states within 0.1 eV of the edge, that vertical distance falls to about 0.06 eV.", "HSE06 puts a band edge in another valley, so the masses may differ from these.", "The magnetic cell is twice as large as the crystal's primitive cell. That folds the bands, so the next band can be the same one, brought from another wavevector.", "The remaining notes are on the crystal's structure and ground state.", "The spins lie 7.2 Å or more apart and hardly couple, so they would be paramagnetic at all but the lowest temperatures.", "The gap in r²SCAN+U+rVV10 may be too narrow, but a U on Mo or W can also open a gap in a crystal that is really a metal."], "on_the_method": {"known_error": "We have no test on magnets or on bands as narrow as its electrons' and holes', whose masses depend strongly on the functional and the U, and whose real carriers often hop as small polarons."}}, "run_times": {"this_property": ["r²SCAN+U+rVV10 single point with band energies, 7 runs (40 atoms, 128 k-points, spin-polarised): from 1.7 min (bands at 20 k-points) to 6.9 min (bands at 138 k-points) on 16 vCPUs (Intel Xeon), summing to 28 min.", "BoltzTraP2, band interpolation and Boltzmann transport (40 atoms, 20 bands, 395 irreducible k-points): 5 s on 4 vCPUs (Intel Xeon).", "Together these used 7.5 vCPU-hours."]}}